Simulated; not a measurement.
{"formula": "MoRh4Ir", "space_group": "Cmmm", "property": "Bader charges", "method": {"name": "r²SCAN, with Bader's analysis of the density", "program": "our DFT code", "known_error": "In our tests on over 100 crystals, our DFT code's and VASP's mean charges of an element differed by 0.01 e in the median, and by about 0.3 e at most, in perchlorates, where our DFT code's match a calculation with all the electrons."}, "notes": ["A Bader charge is not an oxidation state: in a salt it's usually smaller, and in an alloy it also counts how the atoms share the space.", "Our own script averages the atoms' charges, and gives any maximum of the density on a bond between two like atoms of a non-metal or metalloid to those atoms.", "Electrons between the atoms, as in an electride, count as an atom's unless the density has a maximum there.", "The values leave out spin–orbit coupling."], "values": {"mean_charges_e": {"Mo": 1.14, "Rh": -0.17, "Ir": -0.47}, "mean_basin_volumes_Å3": {"Mo": 11.8, "Rh": 14.2, "Ir": 15.6}}, "structure": {"cell": {"a": 3.835, "b": 11.429, "c": 3.849}, "sites": [["Mo", "2a", 0, 0, 0], ["Rh", "4i", 0, 0.3392, 0], ["Rh", "4j", 0, 0.1642, 0.5], ["Ir", "2c", 0.5, 0, 0.5]], "relaxed_in": "r²SCAN", "starting_structure": "a calculated one from the Alexandria database"}, "ground_state": {"method": "r²SCAN", "program": "our DFT code", "energy_above_hull_meV_per_atom": 7, "magnetic_order": "none"}, "run_times": {"this_property": ["Our DFT code, r²SCAN single point with Bader charges (6 atoms, 972 k-points): 20 s on 4 vCPUs (AMD EPYC)."]}}